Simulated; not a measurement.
{"formula": "Tl2Sn2S3", "space_group": "C2/c", "property": "spin–orbit splittings at the band edges", "method": {"name": "r²SCAN with spin–orbit coupling", "program": "dft", "known_error": "In our tests on 11 semiconductors with no atom heavier than tellurium, r²SCAN's split-off energies were typically 5% under the measured ones (in Carrier and Wei, arXiv:cond-mat/0403409), while its gaps are usually too narrow, and its spin splittings have had only one test against measurement (Sakano et al., arXiv:1205.3005)."}, "notes": ["The bands, and so the gap, were made self-consistent with spin–orbit coupling, with no atom moved.", "The crystal has an inversion, which with time reversal keeps every level twofold, so no band's spins are split.", "Coordinates of k are in the reciprocal axes of the conventional cell.", "The remaining notes are on the crystal's structure and ground state.", "Without spin–orbit coupling, a narrow gap in r²SCAN+rVV10 of a compound of Sb, Te, Hg or Tl can be too wide as well as too narrow."], "structure": {"cell": {"a": 14.218, "b": 7.952, "c": 7.044, "beta": 106.02}, "sites": [["Tl", "8f", 0.1181, 0.1061, 0.015], ["Sn", "8f", 0.1202, 0.369, 0.4569], ["S", "4e", 0, 0.5877, 0.25], ["S", "8f", 0.2262, 0.4186, 0.1874]], "relaxed_in": "r²SCAN+rVV10", "starting_structure": "a calculated one from the Materials Project"}, "values": {"r²SCAN_gap_without_the_coupling_eV": 0.85, "r²SCAN_gap_with_the_coupling_eV": 0.78, "valence_top_at": "zone-boundary point k = (1, 0, 0)", "conduction_bottom_at": "Γ", "valence_spin_splitting_meV": 0, "valence_spin_splitting_coefficient_α_eV_Å": 0, "conduction_spin_splitting_meV": 0, "conduction_spin_splitting_coefficient_α_eV_Å": 0}, "ground_state": {"method": "r²SCAN+rVV10", "program": "dft", "energy_above_hull_meV_per_atom": 0, "magnetic_order": "none"}, "notes_on_the_results": {"notes": ["Without the coupling, neither edge is a threefold level that lies clear of the other bands, so no split-off energy is given."]}, "run_times": {"this_property": ["r²SCAN single point (14 atoms, 30 k-points): 16 s on 4 vCPUs (AMD EPYC).", "r²SCAN single point (14 atoms, 120 k-points): 7 s on 16 vCPUs (AMD EPYC).", "r²SCAN single point with band energies, 2 runs (14 atoms, 72 k-points): 8 s (bands at 15 k-points) and 11 s (bands at 110 k-points) on 16 vCPUs (AMD EPYC).", "r²SCAN single point with band energies (14 atoms, 72 k-points, bands at 11 k-points): 26 s on 4 vCPUs (AMD EPYC).", "r²SCAN+SOC single point with band energies (14 atoms, 48 k-points, with a search for the band edges over many further k-points): 16 s on 16 vCPUs (AMD EPYC).", "Together these used 14 vCPU-minutes."]}}